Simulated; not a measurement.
{"material": "amorphous Ge₀.₉Si₀.₁O₂ on Ge", "family": "amorphous insulators on silicon, germanium and other cubic channels", "design": {"channel": "Ge", "host": "Ge", "guest": "Si", "share": 0.1, "nitrogen": 0}, "what": "one periodic stack of amorphous Ge₀.₉Si₀.₁O₂ and Ge(001), with two interfaces", "formula": "Ge130O110Si5", "method": "A stack is periodic, with two abrupt interfaces on Ge(001), and has no native oxide, interlayer, hydrogen or fixed charge. The insulator has just enough extra anions to take the electrons of the faces' cut bonds. The insulator was melted and quenched between the faces by the learned potential PET-MAD, with every mass set to 25 u, under restraints that keep the channel whole, its back bonds free of anions, the anions apart and the film unpolarised. Then r²SCAN relaxed it for up to about eight steps at one k-point, with the channel's inner planes held, and lined up the two sides by the potentials at their atoms. The insulator's edges are medians over 6 cells of the glass alone, which PET-MAD quenched and r²SCAN relaxed. They are from PBE0 with 1/ε∞ of exact exchange, in one snapshot of PET-MAD's zero-point and 300 K vibrations. The channel's edges are HSE06's at r²SCAN's lattice, with the valence edge raised as spin–orbit coupling raises r²SCAN's. The code is our DFT code, but for the channel's lattice and spin–orbit shift and the glass's ε∞, which are VASP's.", "check_against_measurements": {"summary": "This method failed its check, against internal photoemission from one group on 12 channels and photoemission from seven groups on silicon. Between channels, a change in the insulator's conduction edge over the channel's valence edge was 0.68 eV off (root mean square), where 0.5 was allowed and predicting no change gives 0.70. A change of insulator was 0.69 eV off for electrons, against 0.64, and 0.87 for holes, against 0.92. Without silica, both were about twice as far off as predicting no change. Against internal photoemission, the conduction edges of insulators other than silica lay 0.5 eV too low on silicon, on average, and 0.5 eV too high on germanium. Barriers for holes were 0.7 eV too high on average, and Al₂O₃'s and HfO₂'s on silicon 0.9 to 2.3 eV too high. Nine of the alloy channels weren't compared, SiGe among them. The channel's gap, which the barrier for electrons subtracts, is unchecked, as are the density, the permittivity and the bonds.", "properties": {}}, "caveats": ["The potential feels no long-range field, and it sets where the ions near the interface end up, and so the interface's dipole. Melting eight pairs again in r²SCAN moved their mean barriers by up to 0.7 eV, and the standard errors leave that out.", "A stack has a gap if r²SCAN gives it over 0.3 eV at its one k-point. The others are averaged in, and the mean is unsound if they are the majority.", "By our own rule, a cell is partly crystallised if its cations' strongest Bragg peak is over half a perfect crystal's. Glassy ones have 0.15 to 0.4 of it, and some lie between.", "The hybrid's gaps of these glasses can miss those of real films by about 2 eV either way. Silica's is 9.9 eV against a measured 8.9 (Afanas'ev and Stesmans, 2000)."], "this_stack": {"electron_barrier_ev": 1.598, "hole_barrier_ev": 5.046, "r2scan_gap_at_one_k_point_ev": 0.554}, "mean_of_all_stacks": {"electron_barrier_ev": 1.56, "hole_barrier_ev": 5.084, "percent_with_a_gap": 50.0}, "partly_crystallised": false, "strongest_bragg_peak_of_the_cations": 0.222, "mean_atom_of_the_channel_faces": {"bonds_to_insulator_anions": 2.062, "bonds_to_insulator_cations": 0.0, "bonds_along_the_face": 0.0, "share_with_under_four_bonds": 0.062}, "largest_force_left_ev_angstrom": 0.126, "quench_ps": 14.4, "structure_from_learned_potential": {"lattice_angstrom": [[11.361, 0.0, 0.0], [0.0, 11.361, 0.0], [0.0, 0.0, 33.83]], "sites_fractional": [["Ge", 0.9686, 0.9821, 0.4324], ["Ge", 0.2708, 0.2998, 0.4265], ["Ge", 0.9888, 0.5067, 0.416], ["Ge", 0.2963, 0.7825, 0.4202], ["Ge", 0.4856, 0.0055, 0.4193], ["Ge", 0.7914, 0.288, 0.4144], ["Ge", 0.4954, 0.4905, 0.4195], ["Ge", 0.7629, 0.7743, 0.4144], ["Ge", 0.1277, 0.3864, 0.3791], ["Ge", 0.3628, 0.1379, 0.3813], ["Ge", 0.1256, 0.8811, 0.3863], ["Ge", 0.3893, 0.6366, 0.3775], ["Ge", 0.6348, 0.3823, 0.3769], ["Ge", 0.8904, 0.1267, 0.3802], ["Ge", 0.6259, 0.8933, 0.377], ["Ge", 0.8762, 0.6366, 0.3744], ["Ge", 0.0094, 0.2533, 0.337], ["Ge", 0.2455, 0.0034, 0.3394], ["Ge", 0.0093, 0.7591, 0.3373], ["Ge", 0.2565, 0.5081, 0.3371], ["Ge", 0.5009, 0.2518, 0.338], ["Ge", 0.7577, 0.0103, 0.3365], ["Ge", 0.5095, 0.7585, 0.3354], ["Ge", 0.7535, 0.5067, 0.3348], ["Ge", 0.125, 0.125, 0.2938], ["Ge", 0.375, 0.375, 0.2938], ["Ge", 0.125, 0.625, 0.2938], ["Ge", 0.375, 0.875, 0.2938], ["Ge", 0.625, 0.125, 0.2938], ["Ge", 0.875, 0.375, 0.2938], ["Ge", 0.625, 0.625, 0.2938], ["Ge", 0.875, 0.875, 0.2938], ["Ge", 0.0, 0.0, 0.2519], ["Ge", 0.25, 0.25, 0.2519], ["Ge", 0.0, 0.5, 0.2519], ["Ge", 0.25, 0.75, 0.2519], ["Ge", 0.5, 0.0, 0.2519], ["Ge", 0.75, 0.25, 0.2519], ["Ge", 0.5, 0.5, 0.2519], ["Ge", 0.75, 0.75, 0.2519], ["Ge", 0.125, 0.375, 0.2099], ["Ge", 0.375, 0.125, 0.2099], ["Ge", 0.125, 0.875, 0.2099], ["Ge", 0.375, 0.625, 0.2099], ["Ge", 0.625, 0.375, 0.2099], ["Ge", 0.875, 0.125, 0.2099], ["Ge", 0.625, 0.875, 0.2099], ["Ge", 0.875, 0.625, 0.2099], ["Ge", 0.0, 0.25, 0.1679], ["Ge", 0.25, 0.0, 0.1679], ["Ge", 0.0, 0.75, 0.1679], ["Ge", 0.25, 0.5, 0.1679], ["Ge", 0.5, 0.25, 0.1679], ["Ge", 0.75, 0.0, 0.1679], ["Ge", 0.5, 0.75, 0.1679], ["Ge", 0.75, 0.5, 0.1679], ["Ge", 0.125, 0.125, 0.1259], ["Ge", 0.375, 0.375, 0.1259], ["Ge", 0.125, 0.625, 0.1259], ["Ge", 0.375, 0.875, 0.1259], ["Ge", 0.625, 0.125, 0.1259], ["Ge", 0.875, 0.375, 0.1259], ["Ge", 0.625, 0.625, 0.1259], ["Ge", 0.875, 0.875, 0.1259], ["Ge", 0.9938, 0.9941, 0.0791], ["Ge", 0.2475, 0.2529, 0.085], ["Ge", 0.9996, 0.5053, 0.0829], ["Ge", 0.2501, 0.7435, 0.0815], ["Ge", 0.5028, 0.9938, 0.085], ["Ge", 0.7577, 0.2414, 0.0828], ["Ge", 0.5087, 0.4921, 0.0864], ["Ge", 0.7533, 0.7529, 0.0822], ["Ge", 0.1317, 0.3818, 0.0414], ["Ge", 0.3762, 0.1217, 0.0483], ["Ge", 0.118, 0.8579, 0.0365], ["Ge", 0.3836, 0.6086, 0.0449], ["Ge", 0.6367, 0.3725, 0.0443], ["Ge", 0.8589, 0.1145, 0.0329], ["Ge", 0.6212, 0.8769, 0.0389], ["Ge", 0.896, 0.6464, 0.0402], ["Ge", 0.0152, 0.2416, 0.0035], ["Ge", 0.2327, 0.021, 0.0069], ["Ge", 0.0276, 0.7533, 0.9725], ["Ge", 0.3051, 0.4529, 0.0011], ["Ge", 0.5039, 0.2426, 0.0087], ["Ge", 0.6807, 0.0225, 0.9855], ["Ge", 0.5197, 0.7169, 0.0032], ["Ge", 0.7441, 0.5271, 0.0078], ["O", 0.1486, 0.9449, 0.7804], ["Ge", 0.1226, 0.526, 0.5705], ["O", 0.1712, 0.3779, 0.5629], ["O", 0.0905, 0.5132, 0.7174], ["Ge", 0.2249, 0.075, 0.7865], ["Ge", 0.2734, 0.7713, 0.7047], ["O", 0.4874, 0.4621, 0.5596], ["O", 0.6968, 0.3666, 0.6728], ["O", 0.5762, 0.7827, 0.8752], ["O", 0.1075, 0.8152, 0.5893], ["O", 0.0464, 0.2717, 0.7323], ["Ge", 0.1065, 0.6068, 0.9001], ["O", 0.7226, 0.916, 0.5836], ["O", 0.1347, 0.0043, 0.5419], ["O", 0.7793, 0.8066, 0.6632], ["Ge", 0.6409, 0.1624, 0.4873], ["O", 0.0888, 0.8406, 0.934], ["Ge", 0.9608, 0.203, 0.9158], ["Ge", 0.5605, 0.4363, 0.5147], ["Ge", 0.8392, 0.5312, 0.8578], ["O", 0.3918, 0.8945, 0.4387], ["Ge", 0.8333, 0.6134, 0.931], ["O", 0.0853, 0.6188, 0.9522], ["O", 0.1219, 0.1288, 0.0027], ["Ge", 0.9391, 0.5417, 0.7111], ["O", 0.2409, 0.7852, 0.654], ["Ge", 0.4949, 0.4181, 0.8718], ["O", 0.2892, 0.1209, 0.7421], ["O", 0.0125, 0.0624, 0.9276], ["O", 0.816, 0.3849, 0.8662], ["Ge", 0.6073, 0.9263, 0.8931], ["Ge", 0.9173, 0.8724, 0.6695], ["O", 0.3626, 0.6485, 0.7091], ["O", 0.4987, 0.4926, 0.4715], ["O", 0.5277, 0.6549, 0.7963], ["O", 0.8571, 0.874, 0.4405], ["Ge", 0.7185, 0.2749, 0.8804], ["Ge", 0.4721, 0.5944, 0.6781], ["O", 0.9715, 0.8049, 0.7914], ["O", 0.1233, 0.1692, 0.8073], ["O", 0.4019, 0.3376, 0.9845], ["O", 0.2755, 0.6838, 0.9014], ["O", 0.8837, 0.401, 0.4337], ["O", 0.5495, 0.8958, 0.8049], ["Ge", 0.8678, 0.6947, 0.7855], ["O", 0.7498, 0.0237, 0.7863], ["O", 0.6559, 0.4639, 0.7534], ["O", 0.8821, 0.67, 0.734], ["O", 0.8046, 0.196, 0.915], ["Ge", 0.2429, 0.4607, 0.8342], ["O", 0.5783, 0.2823, 0.513], ["Ge", 0.7844, 0.4458, 0.6396], ["O", 0.1525, 0.6, 0.6145], ["O", 0.143, 0.1932, 0.5022], ["O", 0.728, 0.9683, 0.8643], ["O", 0.1624, 0.4098, 0.7938], ["O", 0.7004, 0.1844, 0.8393], ["O", 0.1581, 0.4763, 0.8776], ["Si", 0.4153, 0.3767, 0.7266], ["Ge", 0.2527, 0.7211, 0.8499], ["O", 0.209, 0.9925, 0.8785], ["O", 0.6905, 0.5282, 0.6084], ["O", 0.4482, 0.603, 0.6276], ["O", 0.8749, 0.7433, 0.9543], ["Ge", 0.761, 0.0281, 0.6163], ["Si", 0.129, 0.7378, 0.6283], ["O", 0.4468, 0.7377, 0.9567], ["Ge", 0.6631, 0.3367, 0.7223], ["O", 0.2853, 0.6984, 0.4638], ["O", 0.3942, 0.3759, 0.4075], ["O", 0.9672, 0.1613, 0.5523], ["O", 0.474, 0.0055, 0.8877], ["O", 0.6879, 0.8394, 0.738], ["O", 0.1011, 0.7125, 0.86], ["O", 0.4158, 0.4507, 0.7683], ["O", 0.0728, 0.6069, 0.4455], ["O", 0.8201, 0.3507, 0.5343], ["O", 0.9698, 0.5341, 0.5641], ["Ge", 0.1624, 0.342, 0.5116], ["Ge", 0.9137, 0.467, 0.521], ["Ge", 0.6876, 0.918, 0.5334], ["O", 0.0029, 0.2956, 0.9545], ["Ge", 0.4561, 0.8349, 0.5609], ["O", 0.3442, 0.8343, 0.8374], ["O", 0.7218, 0.0566, 0.5136], ["O", 0.8972, 0.9986, 0.6392], ["O", 0.7683, 0.2295, 0.7375], ["Ge", 0.3938, 0.03, 0.7197], ["O", 0.659, 0.9355, 0.942], ["O", 0.526, 0.8363, 0.6697], ["O", 0.0264, 0.2482, 0.8719], ["O", 0.8071, 0.4904, 0.9607], ["O", 0.6159, 0.634, 0.6929], ["O", 0.546, 0.71, 0.5666], ["O", 0.97, 0.9271, 0.715], ["Ge", 0.5071, 0.9706, 0.6445], ["Si", 0.0508, 0.0976, 0.5194], ["O", 0.2784, 0.3451, 0.7199], ["O", 0.9847, 0.038, 0.4813], ["O", 0.886, 0.5406, 0.6627], ["O", 0.8966, 0.5619, 0.8117], ["O", 0.7411, 0.6131, 0.8884], ["O", 0.7529, 0.2198, 0.4587], ["O", 0.1943, 0.5798, 0.5276], ["O", 0.949, 0.5652, 0.8961], ["Ge", 0.8601, 0.2549, 0.5733], ["O", 0.6714, 0.545, 0.5234], ["Ge", 0.9035, 0.2924, 0.7517], ["O", 0.2641, 0.0039, 0.9561], ["O", 0.5305, 0.0949, 0.4595], ["O", 0.1437, 0.7489, 0.7314], ["Ge", 0.1425, 0.9806, 0.9246], ["O", 0.7496, 0.7434, 0.8136], ["O", 0.6812, 0.6885, 0.4495], ["O", 0.7681, 0.7944, 0.5182], ["O", 0.6434, 0.0409, 0.6495], ["O", 0.633, 0.6208, 0.9868], ["O", 0.8677, 0.435, 0.7382], ["O", 0.3609, 0.3718, 0.8511], ["O", 0.0337, 0.4102, 0.4944], ["O", 0.9149, 0.0765, 0.8363], ["O", 0.8736, 0.5845, 0.4905], ["O", 0.2981, 0.5205, 0.9546], ["Ge", 0.1675, 0.857, 0.5446], ["O", 0.5372, 0.9037, 0.5233], ["Ge", 0.628, 0.9557, 0.7654], ["Ge", 0.3509, 0.9771, 0.8583], ["O", 0.3144, 0.8125, 0.5432], ["O", 0.0114, 0.7583, 0.6548], ["Ge", 0.6001, 0.7616, 0.8241], ["O", 0.4013, 0.0561, 0.6689], ["O", 0.3479, 0.0705, 0.8177], ["O", 0.5921, 0.4466, 0.8325], ["Ge", 0.5481, 0.5053, 0.787], ["Ge", 0.5509, 0.5716, 0.5905], ["O", 0.2967, 0.6017, 0.8213], ["Ge", 0.1475, 0.3877, 0.7422], ["Si", 0.7727, 0.0623, 0.8317], ["O", 0.4625, 0.4462, 0.6881], ["O", 0.5193, 0.276, 0.729], ["Si", 0.9995, 0.1907, 0.8288], ["O", 0.8818, 0.3494, 0.614], ["O", 0.5798, 0.3156, 0.8987], ["O", 0.5379, 0.0439, 0.7373], ["O", 0.2716, 0.3645, 0.4755], ["O", 0.4464, 0.9396, 0.5987], ["O", 0.5825, 0.1433, 0.9771], ["O", 0.487, 0.5472, 0.8997], ["Ge", 0.3884, 0.6198, 0.93], ["Ge", 0.1524, 0.6605, 0.4859], ["O", 0.0919, 0.7916, 0.5048], ["Ge", 0.0552, 0.8587, 0.7522], ["O", 0.9215, 0.28, 0.8023], ["Ge", 0.739, 0.6587, 0.4967], ["Ge", 0.6556, 0.7822, 0.6917], ["O", 0.7521, 0.1611, 0.5908], ["O", 0.3464, 0.886, 0.7281]]}, "structure_after_r2scan": {"lattice_angstrom": [[11.361, 0.0, 0.0], [0.0, 11.361, 0.0], [0.0, 0.0, 33.83]], "sites_fractional": [["Ge", 0.9651, 0.9827, 0.4307], ["Ge", 0.2668, 0.2957, 0.4217], ["Ge", 0.9785, 0.5015, 0.4139], ["Ge", 0.2909, 0.7805, 0.4186], ["Ge", 0.4771, 0.0005, 0.4177], ["Ge", 0.7846, 0.2861, 0.4141], ["Ge", 0.4879, 0.4898, 0.4167], ["Ge", 0.763, 0.7725, 0.4129], ["Ge", 0.1201, 0.3845, 0.3778], ["Ge", 0.3605, 0.1334, 0.3791], ["Ge", 0.1216, 0.8804, 0.3865], ["Ge", 0.3859, 0.6383, 0.3763], ["Ge", 0.6312, 0.3822, 0.3769], ["Ge", 0.886, 0.1279, 0.38], ["Ge", 0.623, 0.8913, 0.3775], ["Ge", 0.8736, 0.6366, 0.3727], ["Ge", 0.0062, 0.2505, 0.3357], ["Ge", 0.2424, 1.0, 0.338], ["Ge", 0.0089, 0.7586, 0.3363], ["Ge", 0.254, 0.5064, 0.3366], ["Ge", 0.4994, 0.2512, 0.3373], ["Ge", 0.7556, 0.0085, 0.3362], ["Ge", 0.5088, 0.7577, 0.3345], ["Ge", 0.7514, 0.5043, 0.334], ["Ge", 0.125, 0.125, 0.2938], ["Ge", 0.375, 0.375, 0.2938], ["Ge", 0.125, 0.625, 0.2938], ["Ge", 0.375, 0.875, 0.2938], ["Ge", 0.625, 0.125, 0.2938], ["Ge", 0.875, 0.375, 0.2938], ["Ge", 0.625, 0.625, 0.2938], ["Ge", 0.875, 0.875, 0.2938], ["Ge", 0.0, 0.0, 0.2519], ["Ge", 0.25, 0.25, 0.2519], ["Ge", 0.0, 0.5, 0.2519], ["Ge", 0.25, 0.75, 0.2519], ["Ge", 0.5, 0.0, 0.2519], ["Ge", 0.75, 0.25, 0.2519], ["Ge", 0.5, 0.5, 0.2519], ["Ge", 0.75, 0.75, 0.2519], ["Ge", 0.125, 0.375, 0.2099], ["Ge", 0.375, 0.125, 0.2099], ["Ge", 0.125, 0.875, 0.2099], ["Ge", 0.375, 0.625, 0.2099], ["Ge", 0.625, 0.375, 0.2099], ["Ge", 0.875, 0.125, 0.2099], ["Ge", 0.625, 0.875, 0.2099], ["Ge", 0.875, 0.625, 0.2099], ["Ge", 0.0, 0.25, 0.1679], ["Ge", 0.25, 0.0, 0.1679], ["Ge", 0.0, 0.75, 0.1679], ["Ge", 0.25, 0.5, 0.1679], ["Ge", 0.5, 0.25, 0.1679], ["Ge", 0.75, 0.0, 0.1679], ["Ge", 0.5, 0.75, 0.1679], ["Ge", 0.75, 0.5, 0.1679], ["Ge", 0.125, 0.125, 0.1259], ["Ge", 0.375, 0.375, 0.1259], ["Ge", 0.125, 0.625, 0.1259], ["Ge", 0.375, 0.875, 0.1259], ["Ge", 0.625, 0.125, 0.1259], ["Ge", 0.875, 0.375, 0.1259], ["Ge", 0.625, 0.625, 0.1259], ["Ge", 0.875, 0.875, 0.1259], ["Ge", 0.9932, 0.9936, 0.0795], ["Ge", 0.2457, 0.2518, 0.085], ["Ge", 0.0006, 0.5049, 0.0829], ["Ge", 0.2468, 0.7464, 0.0821], ["Ge", 0.501, 0.9948, 0.0849], ["Ge", 0.7574, 0.2401, 0.0833], ["Ge", 0.507, 0.4929, 0.0867], ["Ge", 0.7539, 0.7529, 0.081], ["Ge", 0.1246, 0.3766, 0.0409], ["Ge", 0.369, 0.1164, 0.0474], ["Ge", 0.1114, 0.8563, 0.0362], ["Ge", 0.3757, 0.6061, 0.046], ["Ge", 0.6281, 0.3644, 0.0452], ["Ge", 0.8553, 0.1097, 0.0337], ["Ge", 0.613, 0.8709, 0.0382], ["Ge", 0.8865, 0.6333, 0.0381], ["Ge", 0.0101, 0.2325, 0.0039], ["Ge", 0.2223, 0.0178, 0.0066], ["Ge", 0.9991, 0.7328, 0.9755], ["Ge", 0.2982, 0.4485, 0.0033], ["Ge", 0.4947, 0.2386, 0.009], ["Ge", 0.6647, 0.0154, 0.9845], ["Ge", 0.5109, 0.7095, 0.0033], ["Ge", 0.7314, 0.5151, 0.0084], ["O", 0.1197, 0.9285, 0.7762], ["Ge", 0.1233, 0.5133, 0.5682], ["O", 0.187, 0.3734, 0.5586], ["O", 0.0617, 0.4933, 0.7212], ["Ge", 0.1987, 0.0545, 0.7852], ["Ge", 0.2496, 0.7596, 0.7011], ["O", 0.4748, 0.4556, 0.5556], ["O", 0.6675, 0.3493, 0.672], ["O", 0.5482, 0.7627, 0.8752], ["O", 0.0854, 0.7908, 0.5843], ["O", 0.0198, 0.2506, 0.7336], ["Ge", 0.0784, 0.5854, 0.9019], ["O", 0.7009, 0.9021, 0.5808], ["O", 0.112, 0.993, 0.5448], ["O", 0.7577, 0.7808, 0.6613], ["Ge", 0.6312, 0.1569, 0.4847], ["O", 0.065, 0.8224, 0.9379], ["Ge", 0.9424, 0.1855, 0.9178], ["Ge", 0.5517, 0.4313, 0.5112], ["Ge", 0.8135, 0.5098, 0.8586], ["O", 0.3851, 0.8908, 0.4385], ["Ge", 0.8056, 0.5985, 0.9308], ["O", 0.0591, 0.5991, 0.9533], ["O", 0.1329, 0.1408, 0.9957], ["Ge", 0.9106, 0.5184, 0.7128], ["O", 0.2175, 0.78, 0.6507], ["Ge", 0.4716, 0.3964, 0.8734], ["O", 0.2673, 0.1038, 0.7417], ["O", 0.9947, 0.0458, 0.9304], ["O", 0.7918, 0.3629, 0.8659], ["Ge", 0.5792, 0.9063, 0.8939], ["Ge", 0.8948, 0.8487, 0.666], ["O", 0.3363, 0.6357, 0.7055], ["O", 0.4879, 0.4893, 0.4689], ["O", 0.5099, 0.633, 0.7963], ["O", 0.8571, 0.8715, 0.4392], ["Ge", 0.6973, 0.2528, 0.8823], ["Ge", 0.4461, 0.5754, 0.6762], ["O", 0.9528, 0.7793, 0.7897], ["O", 0.096, 0.1456, 0.807], ["O", 0.3973, 0.3386, 0.9846], ["O", 0.2643, 0.6774, 0.9028], ["O", 0.8696, 0.4044, 0.4346], ["O", 0.5235, 0.8727, 0.8033], ["Ge", 0.8421, 0.6752, 0.7858], ["O", 0.7244, 0.0043, 0.7871], ["O", 0.6277, 0.4416, 0.7529], ["O", 0.8513, 0.6469, 0.7345], ["O", 0.7856, 0.1766, 0.9168], ["Ge", 0.2198, 0.4379, 0.8369], ["O", 0.5706, 0.2776, 0.5107], ["Ge", 0.7593, 0.4273, 0.6395], ["O", 0.1465, 0.5857, 0.6132], ["O", 0.1523, 0.1767, 0.5046], ["O", 0.7003, 0.9428, 0.8644], ["O", 0.137, 0.387, 0.7966], ["O", 0.6766, 0.1604, 0.8419], ["O", 0.1385, 0.4561, 0.8811], ["Si", 0.3867, 0.3588, 0.7266], ["Ge", 0.2337, 0.6987, 0.8521], ["O", 0.182, 0.9695, 0.8795], ["O", 0.6704, 0.5135, 0.6081], ["O", 0.4259, 0.5782, 0.6256], ["O", 0.8497, 0.7295, 0.9517], ["Ge", 0.7437, 0.0131, 0.6131], ["Si", 0.1107, 0.722, 0.6247], ["O", 0.4408, 0.7258, 0.9561], ["Ge", 0.6353, 0.3159, 0.7214], ["O", 0.2793, 0.6889, 0.4608], ["O", 0.3883, 0.3754, 0.404], ["O", 0.965, 0.1664, 0.5508], ["O", 0.4462, 0.984, 0.8866], ["O", 0.6661, 0.823, 0.7361], ["O", 0.0816, 0.6886, 0.8618], ["O", 0.389, 0.4317, 0.7685], ["O", 0.0621, 0.5968, 0.4448], ["O", 0.8073, 0.3433, 0.5332], ["O", 0.9704, 0.5014, 0.5651], ["Ge", 0.1638, 0.328, 0.509], ["Ge", 0.912, 0.4505, 0.5199], ["Ge", 0.6721, 0.907, 0.53], ["O", 0.9811, 0.2846, 0.9548], ["Ge", 0.4419, 0.8259, 0.5597], ["O", 0.3139, 0.8154, 0.8349], ["O", 0.7065, 0.045, 0.5104], ["O", 0.877, 0.9762, 0.6365], ["O", 0.7407, 0.2077, 0.736], ["Ge", 0.3731, 0.0154, 0.7188], ["O", 0.6285, 0.9235, 0.9425], ["O", 0.5074, 0.8245, 0.6672], ["O", 0.0018, 0.2257, 0.8721], ["O", 0.786, 0.4744, 0.9603], ["O", 0.5883, 0.6176, 0.6917], ["O", 0.5312, 0.7027, 0.5689], ["O", 0.9422, 0.9014, 0.7124], ["Ge", 0.4912, 0.9606, 0.6429], ["Si", 0.0456, 0.0926, 0.519], ["O", 0.2491, 0.3273, 0.7211], ["O", 0.9809, 0.0406, 0.4797], ["O", 0.8618, 0.5174, 0.6642], ["O", 0.8674, 0.5427, 0.8122], ["O", 0.7147, 0.5937, 0.8877], ["O", 0.7482, 0.2103, 0.4577], ["O", 0.1797, 0.5827, 0.5259], ["O", 0.9228, 0.5456, 0.8962], ["Ge", 0.8469, 0.245, 0.5713], ["O", 0.6619, 0.539, 0.5209], ["Ge", 0.8752, 0.2683, 0.7523], ["O", 0.2498, 0.9816, 0.9561], ["O", 0.517, 0.0952, 0.4575], ["O", 0.1202, 0.7309, 0.7271], ["Ge", 0.1229, 0.9597, 0.9271], ["O", 0.7274, 0.7337, 0.8133], ["O", 0.6881, 0.6753, 0.4469], ["O", 0.7573, 0.7869, 0.5155], ["O", 0.6279, 0.0307, 0.6469], ["O", 0.6249, 0.6139, 0.9874], ["O", 0.8393, 0.4117, 0.74], ["O", 0.3373, 0.3474, 0.8533], ["O", 0.0282, 0.3868, 0.4933], ["O", 0.8901, 0.051, 0.8377], ["O", 0.876, 0.5792, 0.4945], ["O", 0.28, 0.5193, 0.9575], ["Ge", 0.1514, 0.8476, 0.5424], ["O", 0.5218, 0.8884, 0.5207], ["Ge", 0.6052, 0.9349, 0.7652], ["Ge", 0.3218, 0.9549, 0.8579], ["O", 0.2991, 0.8054, 0.5434], ["O", 0.9905, 0.7374, 0.6504], ["Ge", 0.577, 0.7421, 0.8244], ["O", 0.3863, 0.0449, 0.6683], ["O", 0.319, 0.0486, 0.8173], ["O", 0.5651, 0.4231, 0.8328], ["Ge", 0.5224, 0.4829, 0.7875], ["Ge", 0.5331, 0.5595, 0.5889], ["O", 0.2777, 0.5768, 0.8243], ["Ge", 0.1197, 0.3669, 0.7449], ["Si", 0.7477, 0.0387, 0.833], ["O", 0.4315, 0.4293, 0.6883], ["O", 0.4903, 0.2571, 0.7278], ["Si", 0.9731, 0.1658, 0.8296], ["O", 0.856, 0.3303, 0.6147], ["O", 0.5584, 0.2952, 0.8998], ["O", 0.5161, 0.0258, 0.7375], ["O", 0.2667, 0.3537, 0.4715], ["O", 0.4328, 0.9343, 0.5965], ["O", 0.5695, 0.1376, 0.9765], ["O", 0.4656, 0.5257, 0.9007], ["Ge", 0.3744, 0.6095, 0.9308], ["Ge", 0.1445, 0.6574, 0.4826], ["O", 0.0866, 0.7926, 0.4991], ["Ge", 0.0298, 0.8359, 0.7494], ["O", 0.8921, 0.2523, 0.8027], ["Ge", 0.7379, 0.6483, 0.4949], ["Ge", 0.6329, 0.7644, 0.69], ["O", 0.7423, 0.1426, 0.5856], ["O", 0.3225, 0.8718, 0.7256]]}, "definitions": "The barrier for holes is the channel's valence edge less the insulator's, and that for electrons is the insulator's conduction edge less the channel's. By our own rule, the glass's valence edge passes over one filled level for every 20 anions, which in oxides usually puts it 0.2 to 0.7 eV under the highest, and with nitrogen can put it further. Its conduction edge passes over up to as many empty levels that are spread over fewer than ten atoms.", "run_times": ["r²SCAN and HSE06 on the channel's crystal in our DFT code (8 atoms): 44 s on 16 vCPUs (Intel Xeon).", "melt, quench and vibrations of the glass with PET-MAD, 6 runs (114 atoms): 1,705 to 5,040 s each on 4 vCPUs (AMD EPYC, Intel Xeon).", "r²SCAN relaxation of the glass in our DFT code, 6 runs (114 atoms): 172 to 354 s each on 16 vCPUs (AMD EPYC, Intel Xeon).", "levels of the glass in our DFT code, once with HSE06 and twice with dielectric-dependent PBE0, 6 runs (114 atoms): 438 to 730 s each on 16 vCPUs (AMD EPYC, Intel Xeon).", "melt and quench of the insulator on the channel with PET-MAD, 10 runs (245 atoms): 631 to 1,643 s each on 16 vCPUs (AMD EPYC, Intel Xeon).", "r²SCAN relaxation of the stack in our DFT code, 10 runs (245 atoms): 333 to 1,395 s each on 16 vCPUs (AMD EPYC, Intel Xeon)."]}